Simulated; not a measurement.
{"formula": "Hf2(PO4)2(SO4)", "space_group": "Cc", "property": "band gap", "method": {"name": "HSE06, without phonons or spin–orbit coupling, but for the values that name the coupling", "program": "dft"}, "notes": ["HSE06's band edges were sought on its k-mesh, at points where the ground state's bands lie at or near their edges, and where its own levels pointed to a narrower gap. So a place that symmetry doesn't fix is usually taken from those bands, and is only rough.", "The change that spin–orbit coupling makes to the gap is from HSE06 made self-consistent with it.", "Coordinates of k are in the reciprocal axes of the conventional cell."], "structure": {"cell": {"a": 15.363, "b": 8.843, "c": 9.178, "beta": 124.27}, "sites": [["Hf", "4a", 0, 0.2397, 0], ["Hf", "4a", 0.2163, 0.2516, 0.6455], ["P", "4a", 0.1081, 0.0335, 0.8229], ["P", "4a", 0.2479, 0.3921, 0.3245], ["S", "4a", 0.4642, 0.1054, 0.8215], ["O", "4a", 0.0383, 0.1346, 0.8528], ["O", "4a", 0.0341, 0.0641, 0.1603], ["O", "4a", 0.0578, 0.3263, 0.4772], ["O", "4a", 0.1481, 0.3238, 0.1642], ["O", "4a", 0.1771, 0.0674, 0.483], ["O", "4a", 0.1761, 0.1324, 0.7888], ["O", "4a", 0.2485, 0.3671, 0.49], ["O", "4a", 0.2497, 0.4378, 0.7953], ["O", "4a", 0.3451, 0.3168, 0.3492], ["O", "4a", 0.3718, 0.1765, 0.804], ["O", "4a", 0.4614, 0.0576, 0.3474], ["O", "4a", 0.4623, 0.1299, 0.6622]], "relaxed_in": "r²SCAN", "starting_structure": "a calculated one from the Materials Project"}, "values": {"band_gap_eV": 6.9, "gap_type": "indirect", "valence_top_at": "zone-boundary point k = (1, 0, 0)", "conduction_bottom_at": "near k = (0.5, 0, −0.3)", "least_direct_gap_eV": 6.95, "least_direct_gap_at": "near k = (0, 0.33, 0)", "band_gap_with_spin_orbit_eV": 6.84, "least_direct_gap_with_spin_orbit_eV": 6.9}, "ground_state": {"method": "r²SCAN", "program": "dft", "energy_above_hull_meV_per_atom": 0, "band_gap_eV": 5.66, "band_gap_with_spin_orbit_eV": 5.59, "magnetic_order": "none"}, "notes_on_the_results": {"on_the_method": {"known_error": "In our tests on 19 crystals other than halides to which it gave over 6 eV, HSE06 missed the measured gap, mostly an edge of absorption, by 0.65 eV on average, and was usually too narrow."}}, "run_times": {"this_property": ["HSE06 single point with band energies, 2 runs (34 atoms): 35 s (2×2×2 k-mesh, bands at 2 k-points) and 74 s (16 k-points, bands at 6 k-points) on 16 vCPUs (AMD EPYC).", "HSE06+SOC single point with band energies (34 atoms, 2×2×2 k-mesh, bands at 2 k-points): 2.2 min on 32 vCPUs (AMD EPYC).", "Together these used 99 vCPU-minutes."]}}